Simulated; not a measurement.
{"formula": "Cu4CoGe2S7", "space_group": "C2", "property": "lattice thermal conductivity", "of": {"temperature_K": 300}, "method": {"name": "the phonons' Boltzmann equation with three-phonon, four-phonon and isotope scattering but none by spins, and wave-like tunnelling between branches, on forces from r²SCAN", "program": "The DFT code, phono3py 4.13 and FourPhonon 1.3, with our own scripts for the force constants", "known_error": "In our test of r²SCAN near 300 K on 44 crystals that are bonded in three dimensions, it lay typically 13% above single crystals' measured values and 50% above polycrystals', and one in ten was off by a factor of 2. None of those was a metal or a magnet, or held hydrogen."}, "notes": ["The crystal is taken as perfectly ordered, and any mixing of its elements on one kind of site, as in a solid solution, would usually lower the conductivity, and greatly if their masses differ widely.", "The conductivity is a mean over directions, for the perfect lattice as it is at 0 K, whether or not that survives to this temperature.", "The force constants were fitted to the forces in 70 randomly displaced supercells, with Born charges found by perturbation theory with PBEsol+U, on the crystal as relaxed in that, with a U of 3.32 eV on Co.", "The forces are those of the antiferromagnetic state that was calculated, at 0 K. Heat that the spins carry is left out, and so is their scattering of phonons. That scattering would lower the lattice's part, above all where the spins are disordered. In our test at 300 K, MnF₂, MnO and MnTe, and NiO and Fe₂O₃ with a U, came out at 0.7 to 1.4 times their measured conductivities, but Cr₂O₃ at 3.4 times.", "The strongest bonds set the cubic forces' share, which says little of a loosely held atom.", "The carriers' medians are weighted by the heat that each mode carries, and that of the free path needn't be the product of the other two. These medians follow whichever modes still carry the heat, so more scattering can raise them.", "Branches are counted from the lowest at each wavevector.", "The phonons' mesh has 630 wavevectors, and a listed mode's share of the heat is that of all its equivalent wavevectors together. The modes nearest Γ also stand for the longer waves that the mesh misses, so their shares, and those of the lowest frequencies, depend on the mesh.", "Tunnelling between branches is in the conductivity, and is left out of the shares of the heat and of the medians.", "This cell is nearly made up of copies of a smaller one, whose branches it folds together, so tunnelling's share isn't settled. In our test, on structures that a learned potential relaxed and with its forces, practically pure MgO, Si and AlN in cells of 16 to 64 atoms got 11 to 25% less conductivity than in their own cells, and up to 22% of it counted as tunnelling, against under 1%.", "An element's sites are numbered in the order in which the structure lists them.", "The heat capacity and the diffusivity too are the vibrations' alone.", "Wavevectors q are in the reciprocal axes of the conventional cell.", "The remaining notes are on the crystal's structure and ground state.", "r²SCAN can choose the wrong magnetic order, or give one to a crystal that really has none."], "caution": "The crystal's structure or ground state is in some doubt; see the notes after the results.", "values": {"conductivity_W_per_m_K": 7.9, "conductivity_by_axis_W_per_m_K": {"a": 8.0, "b": 7.8, "c": 8.0}, "principal_conductivities_W_per_m_K": [7.5, 7.8, 8.3], "isotopically_pure_conductivity_W_per_m_K": 7.9, "conductivity_in_100_nm_grains_W_per_m_K": 3.1, "conductivity_by_axis_within_one_100_nm_grain_W_per_m_K": {"a": 3.0, "b": 3.2, "c": 3.1}, "frequency_below_which_heat_is_carried_in_100_nm_grains_cm-1": {"50%": 51, "90%": 94}, "percent_of_heat_by_the_lowest_three_branches_in_100_nm_grains": 84, "lattice_thermal_diffusivity_mm2_per_s": 3.9, "isochoric_heat_capacity_MJ_per_m3_K": 2.05, "heat_carriers": {"median_free_path_nm": 190, "median_speed_km_per_s": 3.0, "median_lifetime_ps": 58, "percent_of_heat_capacity_that_carries_half_the_heat": 0.34}, "frequency_below_which_heat_is_carried_cm-1": {"50%": 38, "90%": 63}, "percent_of_heat_by_frequency_cm-1": {"0 to 20": 10, "20 to 30": 20, "30 to 40": 22, "40 to 50": 17, "50 to 60": 16, "60 to 70": 7, "70 to 80": 2, "over 80": 5}, "percent_of_heat_by_branch": {"1": 42, "2": 30, "3": 22, "4": 2, "5": 0, "6": 0, "7 to 42": 4}, "modes_that_carry_the_most_heat": [{"branch": 1, "at": "q = (0, 0, 1/7)", "equivalent_wavevectors": 2, "frequency_cm-1": 15, "speed_km_per_s": 3.2, "lifetime_ps": 300, "percent_of_heat": 3.5}, {"branch": 3, "at": "q = (1/5, 0, 0)", "equivalent_wavevectors": 2, "frequency_cm-1": 31, "speed_km_per_s": 5.3, "lifetime_ps": 100, "percent_of_heat": 3.2}, {"branch": 1, "at": "q = (1/5, 0, 0)", "equivalent_wavevectors": 2, "frequency_cm-1": 17, "speed_km_per_s": 3.5, "lifetime_ps": 240, "percent_of_heat": 3.1}, {"branch": 3, "at": "q = (0, 0, 1/7)", "equivalent_wavevectors": 2, "frequency_cm-1": 31, "speed_km_per_s": 5.3, "lifetime_ps": 99, "percent_of_heat": 3.1}, {"branch": 3, "at": "q = (0, 1/9, 0)", "equivalent_wavevectors": 2, "frequency_cm-1": 35, "speed_km_per_s": 4.9, "lifetime_ps": 86, "percent_of_heat": 3.0}, {"branch": 1, "at": "q = (1/5, 1/9, 0)", "equivalent_wavevectors": 4, "frequency_cm-1": 22, "speed_km_per_s": 2.5, "lifetime_ps": 170, "percent_of_heat": 2.4}, {"branch": 2, "at": "q = (1/5, 0, 0)", "equivalent_wavevectors": 2, "frequency_cm-1": 20, "speed_km_per_s": 3.4, "lifetime_ps": 180, "percent_of_heat": 2.3}, {"branch": 3, "at": "q = (1/5, 1/9, 0)", "equivalent_wavevectors": 4, "frequency_cm-1": 50, "speed_km_per_s": 5.2, "lifetime_ps": 37, "percent_of_heat": 2.2}], "heat_capacity_weighted_anharmonic_linewidth_percent_of_frequency": 2.7, "cubic_forces_at_classical_thermal_displacements_percent_of_harmonic": 21, "four_phonon_percent_of_heat_carrying_phonons_scattering": 11, "tunnelling_percent_of_conductivity": null}, "structure": {"cell": {"a": 11.731, "b": 5.283, "c": 8.289, "beta": 98.02}, "sites": [["Cu", "4c", 0.1423, 0, 0.4335], ["Cu", "4c", 0.2124, 0.5056, 0.1425], ["Co", "2a", 0, 0.0104, 0], ["Ge", "4c", 0.0743, 0.5206, 0.7192], ["S", "2b", 0, 0.2644, 0.5], ["S", "4c", 0.0713, 0.7604, 0.2147], ["S", "4c", 0.1432, 0.2577, 0.9251], ["S", "4c", 0.2166, 0.7507, 0.6452]], "relaxed_in": "r²SCAN", "starting_structure": "a calculated one from the Open Quantum Materials Database"}, "ground_state": {"method": "r²SCAN", "program": "dft", "energy_above_hull_meV_per_atom": 1, "magnetic_order": "antiferromagnetic"}, "notes_on_the_results": {"notes": ["The direction of the lowest principal value lies 39° from the normal to a and b.", "The conductivity would be 13% higher without four-phonon scattering, and unchanged in the relaxation-time approximation.", "Our own correction for the longest sound waves, which phono3py's mesh samples poorly, gives 18% of the conductivity.", "The grains' walls are taken to scatter every phonon. The conductivity in grains includes 0.20 W/(m K) of tunnelling, which was calculated again with the walls' scattering added to the modes' widths. The values by axis within one grain include tunnelling.", "By the fitted force constants, the lowest optical mode at Γ is 78 cm⁻¹, with 73% of its kinetic energy on Cu (57% on Cu1 and 16% on Cu2) and 18% on S; and the lowest mode of the waves that double the cell, at q = (0, 0, 1/2), is 48 cm⁻¹, moving the atoms mostly along a, with 53% of its kinetic energy on Cu (42% on Cu1 and 11% on Cu2), 27% on S (11% on S4) and 20% on Ge. A mode can be low because its atoms are heavy, so these shares needn't show which atom is held most loosely.", "A separate calculation of its harmonic spectrum, by frozen waves, found no imaginary mode at its own wavevectors.", "The remaining notes are on the crystal's structure and ground state.", "Without a U, the gap in r²SCAN of a compound with moments on an open d shell can be several times too narrow."]}, "run_times": {"this_property": ["Drawing of randomly displaced supercells: 3 s on 4 vCPUs (AMD EPYC).", "r²SCAN single point, 74 runs (spin-polarised): from 20 s (84 atoms, 3 k-points) to 4.5 min (140 atoms, 4 k-points) on 16 vCPUs, summing to 2.3 h.", "PBEsol+U single point, 2 runs (28 atoms, 24 k-points, spin-polarised): 67 to 79 s each on 4 vCPUs (Intel Xeon).", "PBEsol+U single point (28 atoms, 96 k-points, spin-polarised): 49 s on 16 vCPUs (Intel Xeon).", "PBEsol+U search for the lowest filling of the orbitals (28 atoms, 9 k-points, spin-polarised, light settings): 97 s on 4 vCPUs (Intel Xeon).", "PBEsol+U relaxation (28 atoms, 48 k-points, spin-polarised, 6 steps): 86 s on 16 vCPUs (Intel Xeon).", "PBEsol+U single point with band energies, 3 runs (28 atoms, 96 k-points, spin-polarised): from 52 s (bands at 15 k-points) to 1.8 min (bands at 37 k-points) on 16 vCPUs, summing to 3.6 min.", "PBEsol+U DFPT permittivity and Born charges with their ground state (28 atoms, 96 k-points, 324-point k-mesh for the density and further k-points of its own for the field's response, spin-polarised): 8.2 min on 32 vCPUs (Intel Xeon).", "phono3py and FourPhonon, phonon Boltzmann transport with three-phonon scattering and randomly sampled four-phonon processes, after a fit of force constants to given forces (14 atoms, 630 three-phonon q-points): 9.2 min on 16 vCPUs (Intel Xeon).", "Together these used 46 vCPU-hours."]}}